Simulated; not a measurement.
{"material": "NiSb on In₂AsP(110)", "family": "semiconductors under one contact", "design": {"semiconductor": "In2AsP", "face": "(110)", "contact": "NiSb"}, "name": "NiSb on In₂AsP(110)", "semiconductor": "In2AsP", "semiconductor_face": "(110)", "contact": "NiSb", "contact_structure": "NiAs type", "contact_space_group": "P6_3/mmc", "spin": "none, so any magnetic order is left out", "terminating_element": null, "segregated_element": null, "method": "Periodic cells of alternating semiconductor and contact, each with two interfaces and its own orientation of the contact, which takes the strain. The learned potential PET-MAD chose each cell's endings and arrangement. Our DFT code then relaxed all but the semiconductor's middle in r²SCAN (PAW, 480 eV). A barrier joins r²SCAN's Fermi level to the bulk's HSE06 band edges through the electrostatic potential in that middle, with spin–orbit coupling in the valence edge. It and the interface energy are means of the cell's two interfaces. The interface energy is against the bulk semiconductor and the strained contact, whose strain energy is the learned potential's, at the chemical potentials given, which are in the middle of any range that is left free, and against the pure element for any added atoms. That with no reservoir has each cell at the potentials that favour it least, of those that the two crystals allow with the difference between the two mixed elements held as given. A relaxation has settled once its forces are under 0.12 eV/Å and the next step promises under 0.03 eV, or once they are under 0.35 eV/Å and two steps have gained under 0.03 eV.", "check_against_measurements": {"summary": "The calculated electron barriers were compared with 84 published values, for cleanly laid metals and a few silicides on 16 semiconductors, and their difference between two semiconductors under one contact was 0.42 eV off (root mean square), or 0.38 eV without two partly finished cases. Diamond, SiC, GaN and ZnO were then set aside, as their barriers had been 0.6 to 1.2 eV off in separate checks of changing the contact, and on the other eleven it was 0.30 eV off, against 0.58 eV for predicting none, with barriers that were 0.16 eV too low on average, and nearly 0.4 eV on ZnS, ZnTe and CdTe. The difference between two contacts on one III–V crystal was worse than predicting none, and so was that between two nitrides or other such compounds on Si or Ge. On Ge, counting a later comparison, six of the seven contacts that were calculated under 0.35 eV measure 0.49 to 0.60. The ordered alloys, InAs, GaSb, AlSb, AlP, BP, BAs, BeTe, CdSe, the polar faces of CdS, compound contacts on any of these but Si and Ge, hole barriers, interface energies and the effect of changing the face are unchecked.", "properties": {"electron barrier": {"bar": "missed, with an error in a change of 0.42 eV, against a bar of 0.40 and 1.50 for predicting no change, once two partly finished cases are counted", "least_change_taken_as_resolved": "0.45 eV"}}, "failed": {"a barrier's change between two contacts on one III–V crystal": "an error in a change of 0.22 eV, against a bar of 0.40 and 0.17 for predicting no change", "a barrier's change between two nitrides or other such compounds on Si or Ge": "an error in a change of 0.36 eV, against a bar of 0.40 and 0.26 for predicting no change"}}, "notes": ["with one cell, the barrier is that of the arrangement found, and another search could give a different one", "arsenic's chemical potential is against its layers as r²SCAN relaxed them, which lie much further apart than in grey arsenic", "every interface is clean and at 0 K; the search lets the outer 3 to 4 Å of each crystal mix, which for a reactive metal can take up most or all of the contact, as that may be only 11 Å thick", "the search is short and can miss the lowest arrangement, and the barriers have no image lowering or band bending", "the k-mesh is shifted to leave out the zone's centre, so states at a band's very edge aren't sampled; a negative barrier means that the Fermi level lies in the band, and its size is rough", "VASP supplied the band edges' small steps from the k-mesh to the true extrema, and the spin–orbit shift", "the two mixed elements' chemical potentials differ as the energies of formation of InAs and InP do, or as nearly as the contact allows", "In₂AsP is an ordered crystal, which stands for the alloy with equal parts"], "caution": "Some of these results are doubtful; see the notes after them.", "electron_barrier_eV": -0.05, "hole_barrier_eV": 0.8, "hse06_band_gap_eV": 0.75, "interface_energy_J_per_m2": 0.71, "interface_energy_with_no_reservoir_J_per_m2": 0.82, "values_are": "means over the cells", "cells_without_a_result": 0, "barrier_standard_error_eV": 0.14, "barrier_standard_error_is": "from the 0.14 eV by which such a contact's cells usually scatter", "chemical_potentials_against_the_elements_eV": {"In": -0.37, "As": -0.39, "P": -0.37, "Ni": -0.25, "Sb": -0.25}, "cells": [{"contact_face": "(10-10)", "contact_strains_percent": [1.6, -6.5], "area_angstrom2": 76.5, "formula": "As16In36Ni32P20Sb28", "electron_barrier_eV": -0.05, "hole_barrier_eV": 0.8, "interface_energy_J_per_m2": 0.71, "rough_electron_barriers_at_the_semiconductors_upper_and_lower_faces_from_the_field_in_its_middle_eV": [-0.11, 0.01], "k_mesh": [4, 4, 1], "largest_force_eV_per_angstrom": 0.044, "relaxation_settled": true, "thickest_mixed_layer_angstrom": 0.0, "contact_atoms": 60, "contact_atoms_over_3.6_angstrom_from_the_semiconductors": 34, "structure_from_the_learned_potential": {"lattice_angstrom": [[4.248, 6.001, 0.0], [-8.496, 6.001, 0.0], [0.981, 2.865, 37.702]], "species": ["Sb", "Sb", "Sb", "Sb", "Sb", "Sb", "Sb", "Sb", "Ni", "Ni", "Ni", "Ni", "Ni", "Ni", "Ni", "Ni", "P", "In", "P", "In", "P", "P", "In", "In", "In", "As", "In", "In", "As", "As", "P", "In", "P", "In", "P", "In", "As", "As", "As", "In", "In", "In", "In", "P", "In", "P", "In", "P", "As", "As", "As", "In", "In", "In", "In", "P", "In", "P", "In", "P", "As", "As", "As", "In", "In", "In", "In", "P", "In", "P", "In", "P", "In", "In", "As", "As", "In", "As", "P", "P", "In", "In", "In", "P", "In", "In", "As", "P", "Sb", "Sb", "Sb", "Sb", "Ni", "Ni", "Ni", "Ni", "Ni", "Ni", "Ni", "Ni", "Sb", "Sb", "Sb", "Sb", "Sb", "Sb", "Sb", "Sb", "Ni", "Ni", "Ni", "Ni", "Ni", "Ni", "Ni", "Ni", "Sb", "Sb", "Sb", "Sb", "Sb", "Sb", "Sb", "Sb", "Ni", "Ni", "Ni", "Ni", "Ni", "Ni", "Ni", "Ni"], "cartesian_positions_angstrom": [[-5.374, 6.759, -15.925], [-3.195, 9.646, -15.839], [-1.091, 3.645, -15.756], [1.036, 6.761, -15.749], [0.053, 0.594, -14.809], [-1.997, 6.577, -14.782], [-4.357, 3.759, -14.769], [1.908, 3.874, -14.678], [-4.243, 6.119, -13.793], [-6.273, 7.619, -13.637], [-4.36, 10.219, -13.62], [-2.277, 8.771, -13.515], [-2.198, 4.271, -13.494], [2.154, 6.22, -13.455], [-0.155, 2.736, -13.318], [0.088, 7.657, -13.282], [-4.286, 8.137, -12.727], [-6.319, 5.188, -12.583], [-2.179, 2.281, -12.392], [0.029, 5.197, -12.213], [1.091, 1.697, -11.719], [-1.458, 7.792, -11.689], [-3.143, 5.811, -11.524], [3.607, 5.707, -11.466], [-2.069, 2.879, -9.73], [0.007, 4.551, -9.616], [1.986, 2.813, -9.558], [-1.981, 9.047, -9.532], [-4.11, 4.597, -9.447], [-4.318, 10.282, -9.392], [2.126, 7.513, -7.509], [0.012, 6.05, -7.456], [-2.072, 7.549, -7.439], [4.197, 6.018, -7.413], [-6.415, 7.438, -7.411], [-4.205, 6.138, -7.357], [-4.248, 4.501, -5.309], [-4.248, 10.502, -5.309], [0.0, 4.501, -5.309], [-2.124, 8.954, -5.309], [-6.372, 8.954, -5.309], [-2.124, 2.953, -5.309], [-4.248, 6.048, -3.186], [-2.124, 7.501, -3.186], [0.0, 0.047, -3.186], [-6.372, 7.501, -3.186], [0.0, 6.048, -3.186], [-2.124, 1.5, -3.186], [-4.248, 4.501, -1.062], [-4.248, 10.502, -1.062], [0.0, 4.501, -1.062], [-2.124, 8.954, -1.062], [-6.372, 8.954, -1.062], [-2.124, 2.953, -1.062], [-4.248, 6.048, 1.062], [-2.124, 7.501, 1.062], [0.0, 0.047, 1.062], [-6.372, 7.501, 1.062], [0.0, 6.048, 1.062], [-2.124, 1.5, 1.062], [-4.248, 4.501, 3.186], [-4.248, 10.502, 3.186], [0.0, 4.501, 3.186], [-2.124, 8.954, 3.186], [-6.372, 8.954, 3.186], [-2.124, 2.953, 3.186], [-4.248, 6.048, 5.309], [-2.124, 7.501, 5.309], [0.0, 0.047, 5.309], [-6.372, 7.501, 5.309], [0.0, 6.048, 5.309], [-2.124, 1.5, 5.309], [-6.311, 9.073, 7.328], [-2.148, 2.9, 7.4], [-4.249, 4.431, 7.414], [-0.046, 4.455, 7.46], [-2.176, 8.955, 7.469], [-4.209, 10.611, 7.506], [-6.182, 7.567, 9.361], [1.98, 7.336, 9.407], [-4.196, 5.952, 9.508], [0.107, 0.29, 9.594], [-0.148, 5.864, 9.672], [-2.146, 7.519, 9.668], [-2.754, 2.648, 11.502], [-5.352, 8.573, 11.525], [-3.684, 10.759, 11.71], [-1.138, 4.729, 11.846], [-4.432, 5.138, 12.307], [-2.17, 8.001, 12.344], [1.913, 5.141, 12.464], [0.006, 2.011, 12.54], [-2.214, 5.761, 13.501], [-2.254, 10.318, 13.536], [-0.098, 8.859, 13.539], [-4.322, 7.319, 13.601], [-4.399, 11.742, 13.745], [2.059, 7.329, 13.756], [-0.119, 4.29, 13.774], [2.001, 2.871, 13.824], [-0.11, 6.61, 14.862], [-6.473, 6.567, 14.864], [-4.33, 9.514, 14.939], [-2.264, 3.554, 14.938], [-3.269, 6.546, 15.869], [0.926, 3.59, 16.012], [-1.176, 9.571, 15.861], [3.095, 6.546, 15.971], [-3.306, 4.314, 17.159], [-7.538, 7.313, 17.174], [-1.165, 7.319, 17.127], [-5.415, 10.31, 17.208], [-1.183, 2.8, 17.203], [-5.414, 5.809, 17.116], [0.957, 5.838, 17.193], [-3.274, 8.8, 17.16], [-1.177, 5.074, 18.404], [-5.404, 8.043, 18.367], [0.942, 8.068, 18.41], [-3.277, 11.062, 18.387], [-4.352, 5.06, 19.41], [-0.134, 2.076, 19.438], [-2.211, 8.051, 19.42], [2.014, 5.078, 19.451], [-0.075, 8.797, 20.656], [-4.364, 11.866, 20.65], [-2.246, 5.828, 20.677], [-6.484, 8.774, 20.6], [2.005, 7.33, 20.706], [-2.207, 10.287, 20.642], [-0.096, 4.305, 20.673], [-4.363, 7.316, 20.62]]}, "structure_relaxed_in_r2scan": {"lattice_angstrom": [[4.248, 6.001, 0.0], [-8.496, 6.001, 0.0], [1.001, 2.868, 37.767]], "species": ["Sb", "Sb", "Sb", "Sb", "Sb", "Sb", "Sb", "Sb", "Ni", "Ni", "Ni", "Ni", "Ni", "Ni", "Ni", "Ni", "P", "In", "P", "In", "P", "P", "In", "In", "In", "As", "In", "In", "As", "As", "P", "In", "P", "In", "P", "In", "As", "As", "As", "In", "In", "In", "In", "P", "In", "P", "In", "P", "As", "As", "As", "In", "In", "In", "In", "P", "In", "P", "In", "P", "As", "As", "As", "In", "In", "In", "In", "P", "In", "P", "In", "P", "In", "In", "As", "As", "In", "As", "P", "P", "In", "In", "In", "P", "In", "In", "As", "P", "Sb", "Sb", "Sb", "Sb", "Ni", "Ni", "Ni", "Ni", "Ni", "Ni", "Ni", "Ni", "Sb", "Sb", "Sb", "Sb", "Sb", "Sb", "Sb", "Sb", "Ni", "Ni", "Ni", "Ni", "Ni", "Ni", "Ni", "Ni", "Sb", "Sb", "Sb", "Sb", "Sb", "Sb", "Sb", "Sb", "Ni", "Ni", "Ni", "Ni", "Ni", "Ni", "Ni", "Ni"], "cartesian_positions_angstrom": [[-5.379, 6.753, -15.919], [-3.21, 9.644, -15.839], [-1.108, 3.645, -15.758], [1.03, 6.765, -15.745], [0.049, 0.615, -14.837], [-2.001, 6.59, -14.816], [-4.36, 3.771, -14.792], [1.919, 3.868, -14.711], [-4.234, 6.147, -13.787], [-6.3, 7.614, -13.661], [-4.357, 10.247, -13.65], [-2.295, 8.76, -13.535], [-2.199, 4.262, -13.497], [2.164, 6.229, -13.465], [-0.166, 2.735, -13.329], [0.102, 7.67, -13.316], [-4.334, 8.169, -12.683], [-6.302, 5.177, -12.563], [-2.179, 2.28, -12.377], [0.043, 5.205, -12.23], [1.07, 1.703, -11.721], [-1.422, 7.806, -11.701], [-3.114, 5.821, -11.541], [3.609, 5.699, -11.469], [-2.07, 2.874, -9.717], [0.002, 4.553, -9.615], [1.97, 2.798, -9.549], [-1.975, 9.048, -9.545], [-4.106, 4.608, -9.459], [-4.328, 10.269, -9.387], [2.132, 7.511, -7.49], [0.012, 6.052, -7.455], [-2.066, 7.56, -7.434], [4.204, 6.01, -7.422], [-6.408, 7.432, -7.395], [-4.192, 6.134, -7.366], [-4.248, 4.501, -5.309], [-4.248, 10.502, -5.309], [0.0, 4.501, -5.309], [-2.124, 8.954, -5.309], [-6.372, 8.954, -5.309], [-2.124, 2.953, -5.309], [-4.248, 6.048, -3.186], [-2.124, 7.501, -3.186], [0.0, 0.047, -3.186], [-6.372, 7.501, -3.186], [0.0, 6.048, -3.186], [-2.124, 1.5, -3.186], [-4.248, 4.501, -1.062], [-4.248, 10.502, -1.062], [0.0, 4.501, -1.062], [-2.124, 8.954, -1.062], [-6.372, 8.954, -1.062], [-2.124, 2.953, -1.062], [-4.248, 6.048, 1.062], [-2.124, 7.501, 1.062], [0.0, 0.047, 1.062], [-6.372, 7.501, 1.062], [0.0, 6.048, 1.062], [-2.124, 1.5, 1.062], [-4.248, 4.501, 3.186], [-4.248, 10.502, 3.186], [0.0, 4.501, 3.186], [-2.124, 8.954, 3.186], [-6.372, 8.954, 3.186], [-2.124, 2.953, 3.186], [-4.248, 6.048, 5.309], [-2.124, 7.501, 5.309], [0.0, 0.047, 5.309], [-6.372, 7.501, 5.309], [0.0, 6.048, 5.309], [-2.124, 1.5, 5.309], [-6.307, 9.074, 7.334], [-2.147, 2.901, 7.401], [-4.255, 4.429, 7.398], [-0.045, 4.457, 7.444], [-2.188, 8.96, 7.467], [-4.212, 10.627, 7.502], [-6.189, 7.574, 9.36], [1.97, 7.331, 9.388], [-4.199, 5.958, 9.49], [0.1, 0.296, 9.606], [-0.174, 5.871, 9.658], [-2.159, 7.535, 9.657], [-2.76, 2.643, 11.491], [-5.331, 8.571, 11.528], [-3.673, 10.749, 11.696], [-1.165, 4.757, 11.835], [-4.45, 5.159, 12.298], [-2.144, 7.979, 12.349], [1.91, 5.156, 12.458], [0.011, 2.017, 12.546], [-2.236, 5.76, 13.52], [-2.24, 10.3, 13.54], [-0.086, 8.875, 13.542], [-4.319, 7.326, 13.62], [-4.389, 11.741, 13.748], [2.054, 7.348, 13.764], [-0.126, 4.311, 13.77], [2.016, 2.873, 13.837], [-0.105, 6.615, 14.87], [-6.471, 6.559, 14.864], [-4.32, 9.526, 14.953], [-2.252, 3.567, 14.952], [-3.27, 6.556, 15.871], [0.926, 3.605, 16.003], [-1.174, 9.568, 15.847], [3.096, 6.548, 15.96], [-3.302, 4.312, 17.158], [-7.539, 7.331, 17.178], [-1.159, 7.332, 17.14], [-5.417, 10.308, 17.222], [-1.176, 2.794, 17.218], [-5.419, 5.811, 17.11], [0.969, 5.846, 17.202], [-3.275, 8.801, 17.172], [-1.171, 5.078, 18.435], [-5.403, 8.042, 18.397], [0.946, 8.077, 18.445], [-3.275, 11.071, 18.418], [-4.353, 5.062, 19.407], [-0.126, 2.077, 19.46], [-2.204, 8.056, 19.432], [2.016, 5.084, 19.471], [-0.07, 8.799, 20.681], [-4.358, 11.868, 20.688], [-2.245, 5.83, 20.71], [-6.474, 8.771, 20.642], [2.004, 7.349, 20.744], [-2.209, 10.294, 20.66], [-0.091, 4.312, 20.711], [-4.36, 7.323, 20.654]]}}], "notes_on_the_results": {"notes": ["at electron barriers under 0.10 eV the Fermi level is inside r²SCAN's own conduction band, whose electrons may hold the barrier up", "the search could add or remove atoms at the chemical potentials given, as if from a reservoir, and the interface energy includes what that gained; had the two crystals been their only source, with pure elements left over or the alloy's proportions shifted, the same cells would give 0.82 J/m², or less if those elements reacted in turn"]}, "run_times": ["structure search with the learned potential PET-MAD (132 atoms): 641 s on 16 vCPUs (AMD EPYC).", "r²SCAN relaxation in our DFT code (132 atoms): 176 s on 16 vCPUs (Intel Xeon).", "r²SCAN single point in our DFT code (132 atoms): 1,244 s on 16 vCPUs (AMD EPYC)."]}